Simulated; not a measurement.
{"formula": "YCoGa3", "space_group": "Pnma", "property": "magnetic ground state among collinear orders", "method": {"name": "r²SCAN", "program": "dft", "known_error": "On metals of V to Ni other than oxides and halides in our tests, it told rightly whether a magnet has a net moment or is an antiferromagnet in 82 of 96, made strong magnets' net moments 14% too large on average, and gave moments to 13 of 22 that have no magnetic order. Its competing phases and elements may have used any of our builds. Put on one zero, their energies agreed within 0.13 meV per atom in nine of ten, but about one magnetic run in fifty ended in another state."}, "notes": ["The moments are spins alone, and a site's is that within a sphere whose radius is about 0.4 of its atom's shortest bond.", "r²SCAN puts the magnetic metals Cr, Fe and Co too low in energy beside many of their compounds, so one that has been made can seem unstable, most of all where that element is among its competing phases.", "Plain r²SCAN's moments in the antiferromagnetic metals that we tested were about right where the measured ones are large, but 1 to 2 μB too high where those are about 2 μB or less. Plain r²SCAN also gives moments, small or large, to many metals that have no magnetic order."], "caution": "Some of these results are doubtful; see the notes after them.", "structure": {"cell": {"a": 8.134, "b": 4.051, "c": 10.381}, "sites": [["Y", "4c", 0.1977, 0.25, 0.016], ["Co", "4c", 0.1064, 0.25, 0.3523], ["Ga", "4c", 0.0538, 0.25, 0.5838], ["Ga", "4c", 0.3562, 0.25, 0.7204], ["Ga", "4c", 0.3854, 0.25, 0.2917]], "relaxed_in": "r²SCAN", "starting_structure": "a calculated one from the Alexandria database"}, "values": {"magnetic_order": "antiferromagnetic", "kind_of_order_is_decided_in_this_method": true, "net_moment_μB_per_formula_unit": 0.0, "site_moments_μB": {"Co": [0.69, -0.69]}, "list_of_orders": [{"order": "the ground state's order (spins opposed in 3/4 of the Co–Co pairs at 4.06 Å)", "energy_meV_per_magnetic_atom": -4.2}, {"order": "no moments", "energy_meV_per_magnetic_atom": 0}]}, "ground_state": {"method": "r²SCAN", "program": "dft", "energy_above_hull_meV_per_atom": 35}, "notes_on_the_results": {"notes": ["By their coarse meshes of k-points, the list's energies can be several meV off.", "Spins are opposed in 3/4 of the Co–Co pairs at 4.06 Å and in none at 4.59 Å. The spins form (010) layers 2.0 Å apart, two up and two down. Only some starts reach its moments, and DFT often gives such a metal moments that the real one lacks, so this one's may not be real.", "This is the lowest state found from 13 collinear starts. The list's distances and energies, per Co, are from rougher runs with fewer k-points, on the structure relaxed from parallel spins. With the two compared states relaxed and with the full k-points, this state lies 5.8 meV per Co below the state without moments."]}}